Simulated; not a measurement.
{"formula": "KPb2(CO3)2F", "space_group": "P6_3/mmc", "property": "band gap", "method": {"name": "HSE06, without phonons or spin–orbit coupling, but for the values that name the coupling", "program": "dft", "known_error": "In our tests on ten halides of Tl or Pb, HSE06 without spin–orbit coupling missed the measured gap by 0.3 eV on average, either way."}, "notes": ["HSE06's band edges were sought on its k-mesh, at points where the ground state's bands lie at or near their edges, and where its own levels pointed to a narrower gap. So a place that symmetry doesn't fix is usually taken from those bands, and is only rough.", "The change that spin–orbit coupling makes to the gap is from HSE06 made self-consistent with it.", "In our tests on five halides of Tl or Pb, HSE06's gap with the coupling was 0.4 to 1.0 eV narrower than the measured one.", "Coordinates of k are in the reciprocal axes of the conventional cell."], "values": {"band_gap_eV": 4.47, "gap_type": "indirect", "valence_top_at": "near k = (0.43, 0.14, 0)", "conduction_bottom_at": "Γ", "least_direct_gap_eV": 4.9, "least_direct_gap_at": "Γ", "band_gap_with_spin_orbit_eV": 4.13, "least_direct_gap_with_spin_orbit_eV": 4.53}, "measured": ["Measured: band gap 3.9 eV (UV-vis absorption edge)."], "structure": {"cell": {"a": 5.272, "c": 13.755}, "sites": [["K", "2c", "1/3", "2/3", 0.25], ["Pb", "4f", "1/3", "2/3", 0.5803], ["C", "4e", 0, 0, 0.1057], ["O", "12k", 0.141, 0.282, 0.1052], ["F", "2d", "1/3", "2/3", 0.75]], "relaxed_in": "r²SCAN+rVV10", "starting_structure": "a measured one from the Crystallography Open Database"}, "ground_state": {"method": "r²SCAN+rVV10", "program": "dft", "energy_above_hull_meV_per_atom": 0, "band_gap_eV": 3.69, "band_gap_with_spin_orbit_eV": 3.36, "magnetic_order": "none"}, "run_times": {"this_property": ["HSE06 single point with band energies, 2 runs (24 atoms, 32 k-points): 25 s (bands at 1 k-point) and 30 s (bands at 3 k-points) on 16 vCPUs (AMD EPYC).", "HSE06+SOC single point with band energies (24 atoms, 32 k-points, bands at 1 k-point): 1.9 min on 32 vCPUs (AMD EPYC).", "Together these used 74 vCPU-minutes."]}}